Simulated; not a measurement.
{"formula": "TaOI2Cl", "space_group": "C2/m", "property": "spin–orbit splittings at the band edges", "method": {"name": "r²SCAN with spin–orbit coupling", "program": "dft", "known_error": "In our tests on 11 semiconductors with no atom heavier than tellurium, r²SCAN's split-off energies were typically 5% under the measured ones (in Carrier and Wei, arXiv:cond-mat/0403409), while its gaps are usually too narrow, and its spin splittings have had only one test against measurement (Sakano et al., arXiv:1205.3005)."}, "notes": ["The bands, and so the gap, were made self-consistent with spin–orbit coupling, with no atom moved.", "The crystal has an inversion, which with time reversal keeps every level twofold, so no band's spins are split.", "Coordinates of k are in the reciprocal axes of the conventional cell.", "The remaining notes are on the crystal's structure and ground state.", "The gap of a halide in r²SCAN+rVV10 is typically 25 to 35% too narrow, by our tests."], "values": {"r²SCAN_gap_without_the_coupling_eV": 1.31, "r²SCAN_gap_with_the_coupling_eV": 1.24, "valence_top_at": "zone-boundary point k = (1, 0, 0)", "conduction_bottom_at": "near k = (1, 0.12, 0)", "valence_spin_splitting_meV": 0, "valence_spin_splitting_coefficient_α_eV_Å": 0, "conduction_spin_splitting_meV": 0, "conduction_spin_splitting_coefficient_α_eV_Å": 0}, "structure": {"cell": {"a": 13.842, "b": 3.843, "c": 11.9, "beta": 116.6}, "sites": [["Ta", "4i", 0.1236, 0, 0.1997], ["O", "4i", 0.3862, 0, 0.8132], ["I", "4i", 0.0972, 0, 0.4071], ["I", "4i", 0.11, 0, 0.9489], ["Cl", "4i", 0.308, 0, 0.2789]], "relaxed_in": "r²SCAN+rVV10", "starting_structure": "a calculated one, made by putting other elements into a structure from the Materials Project or the Crystallography Open Database and relaxing it with the learned potential PET-OMat"}, "ground_state": {"method": "r²SCAN+rVV10", "program": "dft", "energy_above_hull_meV_per_atom": 11, "magnetic_order": "none"}, "notes_on_the_results": {"notes": ["Without the coupling, neither edge is a threefold level that lies clear of the other bands, so no split-off energy is given."]}, "run_times": {"this_property": ["r²SCAN single point, 2 runs (10 atoms): 8 s (36 k-points) and 21 s (144 k-points) on 4 vCPUs (Intel Xeon).", "r²SCAN single point with band energies (10 atoms, 36 k-points, bands at 99 k-points): 11 s on 16 vCPUs (Intel Xeon).", "r²SCAN single point with band energies, 2 runs (10 atoms, 36 k-points): 11 s (bands at 10 k-points) and 35 s (bands at 40 k-points) on 4 vCPUs (Intel Xeon).", "r²SCAN+SOC single point with band energies (10 atoms, 36 k-points, with a search for the band edges over many further k-points): 19 s on 16 vCPUs (Intel Xeon).", "Together these used 13 vCPU-minutes."]}}